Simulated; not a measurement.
{"property": "core-level binding energies and their shifts (XPS)", "surface": "amorphous HfO₂ with 6.7 OH per nm²", "species": "MeSO3H (methanesulfonic acid), adsorbed whole. Its H is near enough to the surface's Hf for a long or partial bond. It donates 1 hydrogen bond and accepts 2 hydrogen bonds.", "structure_from": "r²SCAN+rVV10 in our DFT code relaxed it, after a search with a learned potential. It's the lowest structure found in which the adsorbate stays whole, but the search also met a lower product of a reaction. In that functional it lies at -1.21 eV from the clean slab and the free adsorbate.", "series": ["Core levels after adsorption of MeSO3H on hydroxylated amorphous oxides, changing the oxide"], "slab": "The slab was cut from a glass that the learned potential PET-MAD-S 1.6 quenched from the melt, and that r²SCAN+rVV10 relaxed to zero stress. Its lower part is held, and carries three split water molecules. That potential placed the water, and annealed the slab, and r²SCAN+rVV10 then chose among several forms. Here its cell has 66 O, 28 Hf, 18 H, C and S in all, on 1.19 nm², which makes 0.84 of the added species per nm². This is one patch of 1.2 nm² of one glass, whose sites differ from each other and from other patches'.", "definition": "A binding energy is the energy that takes one electron out of that atom's core shell, with the other electrons relaxed and the nuclei held, as in the main line of an X-ray photoelectron spectrum (XPS). It counts from the clean face's vacuum level, with the substrate's own lines held where they are on the clean face, as spectra are aligned in practice. A measured spectrum counts from the sample's Fermi level, and so lies several eV lower, so it's the distances between the lines here, the substrate's included, that compare with one. A shift is this line less the other, so that a positive one is a higher binding energy. Its initial-state part is the change in the depth of the shell's Kohn–Sham level without a hole, and its final-state part is the rest, which is negative where the hole is better screened. Satellites, multiplets and vibrations are left out.", "method": "Plane-wave PAW DFT in VASP 6.6.1, in r²SCAN, HSE06 and PBEsol, all on that one structure, with a cutoff of 450 eV, real-space projectors, Gaussian smearing of 0.05 eV, the Γ point, and the Coulomb kernel cut off across the vacuum. The PAW files are O, Hf_sv_GW, H, C and S_GW. Each energy is the difference of two self-consistent total energies, with and without the hole (ΔSCF). The hole is spherical and has no spin, and the rest of the core is frozen. The runs have no spin. The electron leaves the slab. Our own classical correction turns the thin slab, with a hole in every cell, into a thick solid with one hole. It treats the hole as a charge in a layered dielectric (after Komsa and Pasquarello, Phys. Rev. Lett. 110, 095505, 2013), whose permittivity is the slab's own answer to a field in r²SCAN. With a hole the bands' fillings are held, with few or no empty bands, so VASP's warnings of too few bands and of their order are expected. The energy is minimised until a step gains under 3 meV, or for at most 16 steps (twice, if those still gain over 30), in PBEsol from the ground state's orbitals, and then in each other functional from the last one's. That aims at the state which grows out of the ground state, though where the hole pulls an empty level down, electrons can drift into it. Charges are Bader's, from critic2, and count the hole's own. They're only a rough guide to a shift, since a hole makes its atom's basin swell, and the border between two atoms of one element moves easily. So a species' gain of Bader electrons overstates what the hole draws from the slab, most of all where its atom is bonded to the surface. A bond here is a distance within about 0.4 Å of the sum of two covalent radii.", "scale": "The calculation gives only differences, so each functional is made to match one measured line of each element, which no shift depends on: S 2p3/2 at 170.2 eV in H2S gas (as given by Jolly, 1980); O 1s at 539.9 eV in H2O gas (as given by Ozaki et al., 2016); C 1s at 290.84 eV in CH4 gas (as given by Wang and Chong, 2025); Hf 4f7/2 at 14.2 eV from the Fermi level in hafnium (as given by the X-Ray Data Booklet), with HSE06 made to match r²SCAN on HfCl4 gas instead. ", "known_errors": "Our lab check was on OH, water and small molecules on oxides, half of them on TiO₂. r²SCAN missed 14 measured shifts between two lines of one element in one sample by 0.30 eV on average, or 11% of their mean size (HSE06 by 0.31 eV and PBEsol by 0.29 eV), and by 1.1 at most, and had the right sign in 14 of the 14 of 0.2 eV or more. It missed 4 distances between lines of unlike elements by 0.34 eV on average, or 0.16% (HSE06 by 0.26 eV and PBEsol by 0.53 eV), and by 0.5 at most. That met our own marks. It had no case like this one, with such a species on this sort of substrate, so these values' errors may be larger. The scale of Hf is set in a metallic crystal, and carries over to other materials less well. On such scales r²SCAN's binding energies of gases were off from measurements by -0.1 to +0.1 eV for Sn, -1.2 to -0.3 eV for Ti, -1.1 to -0.3 eV for Cr, +0.3 to +0.4 eV for Fe and +0.2 to +0.9 eV for Co (at most 0.3%), and no other element was tested. A distance between such a line and another element's has that error too, and shifts between like compounds should be surer. On the molecules by which we chose the PAW files, r²SCAN's shifts differed on average from those of all-electron PySCF, whose whole core relaxes, by 0.29 eV for S (6%; 6 molecules; 0.05 eV in the final-state part alone), 0.03 eV for O (2%; 8 molecules; 0.05 eV in the final-state part alone), 0.05 eV for C (1%; 10 molecules; 0.03 eV in the final-state part alone) and 0.04 eV for Hf (2%; 3 molecules; 0.25 eV in the final-state part alone). In tests on a few insulators and semiconductors, a line moved by 0.03 eV on average and 0.16 at most with the holes twice as far apart, at the same coverage (21 holes, in PBEsol); by 0.03 eV on average and 0.10 at most with a thicker slab (9 holes, in PBEsol); by 0.01 eV on average and 0.08 at most with a finer k-mesh (15 holes, in PBEsol); by 0.03 eV on average and 0.13 at most with a cutoff of 600 eV and exact projectors (9 holes, in r²SCAN). Between our thin slabs of one compound, the distance of the substrate's own lines from each other varies by up to about 0.4 eV (0.7 in SrTiO₃). No shift of a surface species from a free molecule was checked against measurements, and such a one also has the error of the face's vacuum level. The lines are for this coverage, and include the field of the species in the other cells. In three PBEsol tests outside metals, a quarter of the coverage moved a line by 0.14 to 0.37 eV, or 14 to 27% of the species' change to the vacuum level. A line also depends on its structure: bonds 0.02 Å shorter moved one molecule's Hf 4f by 0.22 eV.", "substrate": {"about": "Its own lines are of a hole on one atom near the clean slab's middle, which is only 6 Å under its outermost atoms, moved by their initial-state shifts to the mean of that element's atoms there.", "binding_energy_eV": {"Hf 4f7/2": {"r²SCAN": 20.53, "HSE06": 20.5, "PBEsol": 20.19}, "O 1s": {"r²SCAN": 534.35, "HSE06": 534.35, "PBEsol": 534.51}}, "standard_deviation_of_those_atoms'_levels_in_r²SCAN_eV": {"Hf": 0.2, "O": 0.3}, "electronic_permittivity_in_the_slab's_middle_in_r²SCAN": 4.3, "change_of_the_vacuum_level_from_the_clean_face's_in_r²SCAN_eV": 0.6}, "lines": [{"line": "S 2p3/2", "atom": "S1", "which_is": "S in MeSO3H (which has no bond to the surface), bonded to 3 O and C", "atoms_like_it_with_itself": 1, "bond_lengths_ang": {"O": [1.43, 1.45, 1.56], "C": [1.77]}, "height_over_the_clean_face's_outermost_heavy_atom_ang": -0.1, "binding_energy_eV": {"r²SCAN": 173.29, "HSE06": 173.5, "PBEsol": 172.89}, "shifts": [{"from": "free MeSO3H's S bonded to 3 O and C", "eV": {"r²SCAN": -1.58, "HSE06": -1.57, "PBEsol": -1.66}, "initial-state_part_in_r²SCAN_eV": -0.33, "final-state_part_in_r²SCAN_eV": -1.25}], "in_r²SCAN": {"bader_charge_without_and_with_the_hole_e": [3.18, 2.35], "species'_gain_of_bader_electrons_with_the_hole": 0.12, "correction_for_the_hole's_images_already_included_eV": 2.87}}, {"line": "O 1s", "atom": "O2", "which_is": "O in MeSO3H (which has no bond to the surface), bonded to H and S", "atoms_like_it_with_itself": 1, "bond_lengths_ang": {"H": [1.04], "S": [1.56]}, "hydrogen_bonds": ["donated to O, 1.51 Å from the H"], "height_over_the_clean_face's_outermost_heavy_atom_ang": -1.6, "binding_energy_eV": {"r²SCAN": 537.7, "HSE06": 537.71, "PBEsol": 537.59}, "shifts": [{"from": "the substrate's own line", "eV": {"r²SCAN": 3.35, "HSE06": 3.36, "PBEsol": 3.08}, "initial-state_part_in_r²SCAN_eV": 2.15, "final-state_part_in_r²SCAN_eV": 1.2}, {"from": "free MeSO3H's O bonded to H and S", "eV": {"r²SCAN": -2.6, "HSE06": -2.6, "PBEsol": -2.66}, "initial-state_part_in_r²SCAN_eV": -0.84, "final-state_part_in_r²SCAN_eV": -1.76}], "in_r²SCAN": {"bader_charge_without_and_with_the_hole_e": [-1.36, -0.79], "species'_gain_of_bader_electrons_with_the_hole": 0.14, "correction_for_the_hole's_images_already_included_eV": 2.71}}, {"line": "C 1s", "atom": "C3", "which_is": "C in MeSO3H (which has no bond to the surface), bonded to 3 H and S", "atoms_like_it_with_itself": 1, "bond_lengths_ang": {"H": [1.09, 1.09, 1.09], "S": [1.77]}, "height_over_the_clean_face's_outermost_heavy_atom_ang": 0.1, "binding_energy_eV": {"r²SCAN": 290.32, "HSE06": 290.41, "PBEsol": 290.21}, "shifts": [{"from": "free MeSO3H's C bonded to 3 H and S", "eV": {"r²SCAN": -1.82, "HSE06": -1.8, "PBEsol": -1.89}, "initial-state_part_in_r²SCAN_eV": -0.6, "final-state_part_in_r²SCAN_eV": -1.22}], "in_r²SCAN": {"bader_charge_without_and_with_the_hole_e": [-0.22, -1.19], "species'_gain_of_bader_electrons_with_the_hole": 0.1, "correction_for_the_hole's_images_already_included_eV": 2.89}}, {"line": "O 1s", "atom": "O4", "which_is": "O in MeSO3H (which has no bond to the surface), bonded to S", "atoms_like_it_with_itself": 2, "bond_lengths_ang": {"S": [1.43]}, "height_over_the_clean_face's_outermost_heavy_atom_ang": 0.7, "binding_energy_eV": {"r²SCAN": 536.79, "HSE06": 536.81, "PBEsol": 536.79}, "shifts": [{"from": "the substrate's own line", "eV": {"r²SCAN": 2.44, "HSE06": 2.46, "PBEsol": 2.28}, "initial-state_part_in_r²SCAN_eV": 0.83, "final-state_part_in_r²SCAN_eV": 1.61}, {"from": "free MeSO3H's O bonded to S", "eV": {"r²SCAN": -1.65, "HSE06": -1.64, "PBEsol": -1.73}, "initial-state_part_in_r²SCAN_eV": -0.53, "final-state_part_in_r²SCAN_eV": -1.12}], "in_r²SCAN": {"bader_charge_without_and_with_the_hole_e": [-1.32, -0.72], "species'_gain_of_bader_electrons_with_the_hole": 0.11, "range_of_the_like_atoms'_initial-state_shifts_from_this_one_eV": [0.0, 0.34], "correction_for_the_hole's_images_already_included_eV": 2.93}}], "agreement_of_the_functionals": {"shifts_whose_sign_they_agree_on": 6, "shifts_whose_sign_they_disagree_on": 0, "their_mean_span": "0.13 eV, or 6% of the shifts' mean size"}, "clean_face's_top_atoms'_binding_energies_in_r²SCAN_eV": ["O bonded to H and 2 Hf, 2.6 Å deep: 535.39", "O bonded to H and 2 Hf, 1.3 Å deep: 536.52", "O bonded to H and Hf, 1.5 Å deep: 535.20", "O bonded to 3 Hf, 3.4 Å deep: 534.43", "O bonded to 4 Hf, 3.5 Å deep: 533.94", "O bonded to 4 Hf, 3.2 Å deep: 534.44"], "structure": {"about": "In Å, with z along the outward normal. The atoms with lines are numbered, and the rest of the species and the slab's nearest atoms follow.", "cell_ang": [[11.045, 0.0, 0.0], [-0.301, 10.819, 0.0], [0.0, 0.0, 24.0]], "atoms": ["S1 0.00 0.00 0.00", "O2 0.22 -0.40 -1.49", "C3 0.66 1.63 0.15", "O4 0.79 -0.90 0.78", "O -1.42 0.09 0.27", "H 1.66 1.65 -0.28", "H 0.69 1.85 1.21", "H 0.01 2.35 -0.36", "H -0.28 0.16 -2.22", "O -0.51 0.91 -3.51", "H -2.85 -0.65 -0.50", "H -3.13 1.52 0.49", "O 0.66 3.10 -2.82", "Hf 1.44 1.43 -3.85", "O 2.99 1.31 -2.61", "O -3.69 -0.78 -0.98", "O -2.04 3.85 -1.36", "H 4.05 0.10 -0.68", "H -2.66 3.37 -0.79", "O 0.04 -1.99 -4.19", "Hf -1.33 -0.61 -4.87", "O -2.27 -1.83 -3.40", "O -2.93 1.64 -2.61", "O -3.85 1.97 0.03", "Hf -1.39 3.01 -3.03", "H -3.01 1.19 -3.54", "O 2.17 -0.57 -4.23"]}, "run_times": ["the ground state of a slab in VASP, in PBEsol and then r²SCAN and then HSE06, with its answer to a field (114 atoms): 3,345 s on 16 vCPUs (AMD EPYC).", "a core hole of a slab in VASP, in PBEsol and then r²SCAN and then HSE06, 4 runs (114 atoms): 1,199 to 2,412 s each on 16 vCPUs (AMD EPYC, Intel Xeon)."]}